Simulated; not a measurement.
{"formula": "InGa2Sn", "space_group": "Cmcm", "property": "electric field gradients and quadrupole couplings", "method": {"name": "r²SCAN", "program": "dft", "known_error": "In our tests on 74 crystals, 83 quadrupole couplings of various elements lay typically 10% from the measured ones, and within 25% four times in five, though small ones can be far off."}, "notes": ["The gradients are for atoms at rest. Vzz is the tensor's principal value of largest size. A coupling is the size of eQVzz/h, for the isotope's tabulated quadrupole moment Q (Stone, IAEA, INDC(NDS)-0833, 2021).", "Spin–orbit coupling is left out, which can move the gradients at and beside In and Sn. In our tests it moved some heavy elements' by next to nothing, and Bi's in Bi₂Se₃ by over half.", "The remaining notes are on the crystal's structure and ground state.", "r²SCAN puts grey tin, the reference for Sn, about 0.1 eV per atom too far below white tin, the metal (against the real difference in Mehl et al., arXiv:2010.07168). So a metal's formation energy can be about 0.1 eV too high for each Sn atom, as our fit to measured intermetallics also finds, with a wide scatter. That changes its energy above the hull only where elemental Sn is a competing phase."], "caution": "Some of these results are doubtful; see the notes after them.", "values": {"sites": {"In": {"Vzz_1e21_V_per_m2": -3.46, "asymmetry": 0.54, "isotope": "115In", "quadrupole_coupling_size_MHz": 64.6, "highest_NQR_line_MHz": 10.5}, "Ga": {"Vzz_1e21_V_per_m2": -2.37, "asymmetry": 0.34, "Vzz_axis": "towards a neighbouring Ga", "isotope": "69Ga", "quadrupole_coupling_size_MHz": 9.79, "highest_NQR_line_MHz": 4.99}, "Sn": {"Vzz_1e21_V_per_m2": -2.55, "asymmetry": 0.64}}}, "structure": {"cell": {"a": 4.29, "b": 11.792, "c": 7.272}, "sites": [["In", "4c", 0, 0.0575, 0.25], ["Ga", "8f", 0, 0.3907, 0.046], ["Sn", "4c", 0, 0.7762, 0.25]], "relaxed_in": "r²SCAN", "starting_structure": "a calculated one from the Alexandria database"}, "ground_state": {"method": "r²SCAN", "program": "dft", "energy_above_hull_meV_per_atom": 113, "magnetic_order": "none"}, "notes_on_the_results": {"notes": ["By Löwdin's projections, Ga's p orbital along the axis of Vzz holds 0.66 electrons, and the two across it 0.63 each on average. These counts move charge from anions to cations, so they compare only between sites with like neighbours, and to about 0.03 electron. In our tests an imbalance of under 0.2 electron followed the gradient poorly.", "At In and Sn, a coarser mesh of k-points may change the gradient by up to a quarter, or by 0.04 × 10²¹ V/m² where it is small.", "The remaining notes are on the crystal's structure and ground state.", "Started from a learned potential's guess instead, DFT relaxes the crystal into another form, with space group Cmcm and 23.07 Å³ per atom, which is 7 meV per atom lower, and which the energy above the hull doesn't count."]}, "run_times": {"this_property": ["r²SCAN single point with electric field gradients, 2 runs (8 atoms): 6 s (1,120 k-points) and 9 s (2,240 k-points) on 16 vCPUs (AMD EPYC).", "r²SCAN single point (8 atoms, 540 k-points): 40 s on 4 vCPUs (Intel Xeon).", "Together these used 6.7 vCPU-minutes."]}}